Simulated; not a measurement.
{"formula": "Sr4MgRh3O12", "space_group": "Im-3m", "property": "electric field gradients and quadrupole couplings", "method": {"name": "r²SCAN", "program": "dft", "known_error": "In our tests on 74 crystals, none a known magnet or with a U, 83 quadrupole couplings lay typically 10% from the measured ones, but small ones can be far off, and in four salts with nearly degenerate d orbitals Fe's Mössbauer splittings were mostly 1.6 to 3 times too large."}, "notes": ["The gradients are for atoms at rest. Vzz is the tensor's principal value of largest size. A coupling is the size of eQVzz/h, for the isotope's tabulated quadrupole moment Q (Stone, IAEA, INDC(NDS)-0833, 2021). A site's number counts its element's sites in the structure's order.", "The gradients are those of the magnetic state, whose order, uneven filling of the orbitals or slight distortion can give a site a gradient or an asymmetry that the structure's symmetry forbids. Where it makes a site's atoms differ, the largest is given. An NQR line leaves out the hyperfine field of that order, which would split it.", "The remaining notes are on the crystal's structure and ground state.", "Without a U, r²SCAN can turn an insulating oxide or halide with moments into a metal.", "r²SCAN can give a metal moments that are too large, or that the real one lacks, and can choose the wrong order."], "caution": "Some of these results are doubtful; see the notes after them.", "structure": {"cell": {"a": 7.874}, "sites": [["Sr", "8c", 0.25, 0.25, 0.25], ["Mg", "2a", 0, 0, 0], ["Rh", "6b", 0, 0.5, 0.5], ["O", "12d", 0.25, 0, 0.5], ["O", "12e", 0.257, 0, 0]], "relaxed_in": "r²SCAN", "starting_structure": "a calculated one from the Alexandria database"}, "values": {"sites": {"Sr": {"Vzz_1e21_V_per_m2": -1.4, "asymmetry": 0.0, "isotope": "87Sr", "quadrupole_coupling_size_MHz": 10.3, "highest_NQR_line_MHz": 1.72}, "Mg": {"Vzz_1e21_V_per_m2": 0.0}, "Rh": {"Vzz_1e21_V_per_m2": -2.18, "asymmetry": 0.0}, "O1": {"Vzz_1e21_V_per_m2": 14.9, "asymmetry": 0.0, "Vzz_axis": "along ⟨100⟩ (towards a neighbouring Rh)", "isotope": "17O", "quadrupole_coupling_size_MHz": 9.25, "highest_NQR_line_MHz": 2.77}, "O2": {"Vzz_1e21_V_per_m2": 6.64, "asymmetry": 0.0, "Vzz_axis": "along ⟨100⟩ (along its bonds to Mg and Rh)", "isotope": "17O", "quadrupole_coupling_size_MHz": 4.11, "highest_NQR_line_MHz": 1.23}}}, "ground_state": {"method": "r²SCAN", "program": "dft", "energy_above_hull_meV_per_atom": 37, "magnetic_order": "ferromagnetic"}, "notes_on_the_results": {"notes": ["By Löwdin's projections, O1's p orbital along the axis of Vzz holds 1.41 electrons, and the two across it 1.76 each on average; O2's p orbital along the axis of Vzz holds 1.57 electrons, and the two across it 1.71 each on average. These counts move charge from anions to cations, so they compare only between sites with like neighbours, and to about 0.03 electron. In our tests such counts followed large changes of a gradient, but not always those of about 10%.", "At Sr and Rh, a coarser mesh of k-points may change the gradient by up to a quarter, or by 0.04 × 10²¹ V/m² where it is small.", "The remaining notes are on the crystal's structure and ground state.", "The ground state leaves out spin–orbit coupling, which is strong on Rh, and can change or remove the moments, and with them the order and any gap."]}, "run_times": {"this_property": ["r²SCAN single point with electric field gradients, 2 runs (20 atoms, spin-polarised): 22 s (8×8×8 k-mesh) and 26 s (10×10×10 k-mesh) on 16 vCPUs (AMD EPYC).", "r²SCAN single point (20 atoms, 8×8×8 k-mesh, spin-polarised): 24 s on 16 vCPUs (AMD EPYC).", "Together these used 19 vCPU-minutes."]}}